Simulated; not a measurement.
{"formula": "Tl2PrYSe4", "space_group": "P2/m", "property": "band gap", "method": {"name": "HSE06, without phonons or spin–orbit coupling, but for the values that name the coupling", "program": "our DFT code", "known_error": "In our tests on six semiconductors with 4f electrons in the core, HSE06's gap was narrower than the measured one, mostly an edge of absorption, by 0.35 eV on average and by up to 0.6."}, "notes": ["Real 4f levels can lie within the gap, and absorb light below it.", "Coordinates of k are in the reciprocal axes of the conventional cell.", "The remaining notes are on the crystal's structure and ground state.", "Pr is calculated as trivalent, with its 4f electrons held in the core, so their moment and levels are left out. Its PAW file is pslibrary's, regenerated with an added f projector that was set by agreement with VASP.", "The ground state's values with spin–orbit coupling are our DFT code's without it, plus the changes that VASP finds in r²SCAN, since our DFT code can't add it with our PAW files that hold 4f electrons in the core."], "values": {"band_gap_eV": 1.6, "gap_type": "indirect", "valence_top_at": "zone-boundary point k = (0, 0, 0.5)", "conduction_bottom_at": "zone-boundary point k = (0.5, 0.5, −0.5)", "least_direct_gap_eV": 1.76, "least_direct_gap_at": "zone-boundary point k = (0, 0, 0.5)", "band_gap_with_spin_orbit_eV": 1.57, "least_direct_gap_with_spin_orbit_eV": 1.72}, "structure": {"cell": {"a": 7.327, "b": 4.227, "c": 8.054, "beta": 107.62}, "sites": [["Tl", "1a", 0, 0, 0], ["Tl", "1e", 0.5, 0.5, 0], ["Pr", "1f", 0, 0.5, 0.5], ["Y", "1g", 0.5, 0, 0.5], ["Se", "2m", 0.2468, 0, 0.713], ["Se", "2n", 0.2726, 0.5, 0.2915]], "relaxed_in": "r²SCAN+rVV10", "starting_structure": "a calculated one from the Alexandria database"}, "ground_state": {"method": "r²SCAN+rVV10", "program": "our DFT code", "energy_above_hull_meV_per_atom": 6, "band_gap_eV": 1.29, "band_gap_with_spin_orbit_eV": 1.25, "magnetic_order_without_4f_moments": "none"}, "notes_on_the_results": {"notes": ["The gap with spin–orbit coupling is HSE06's, less the 0.03 eV that the coupling takes from the gap in VASP's r²SCAN on this structure. That is only an estimate. The least direct gap with it is estimated in the same way. The coupling can't be added in our DFT code, since our PAW files with 4f electrons in the core are only scalar-relativistic."]}, "run_times": {"this_property": ["Our DFT code, HSE06 single point with band energies (8 atoms, 72 k-points, bands at 3 k-points): 2.5 min on 16 vCPUs (Intel Xeon)."]}}